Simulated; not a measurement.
{"formula": "YPtSb", "space_group": "F-43m", "property": "orbital make-up of the electronic states", "method": {"name": "r²SCAN, with Löwdin's projections of the states", "program": "our DFT code", "known_error": "In our tests on 61 crystals, our DFT code and VASP agreed within 0.05 eV on a centre and 1 point on a share nine times in ten, but another choice of orbitals often changes a share by 10 to 60% of itself, and typically moves a centre by 0.1 eV, or by 0.3 for an early metal's d and 0.7 for a metal's p."}, "notes": ["Our DFT code projects the states on free atoms' orbitals, made orthogonal by Löwdin's method, and our own script averages over energy, so counts and shares are approximate.", "A shell's centre is the mean energy of the middle 80% of its filled states, over all its element's atoms, and its marks are the means around their 10% and 90% points. Its count includes its share of the bonds, so a formally empty shell has one too.", "Energies are from the valence-band top, and states are counted down to −12 eV, or −17 for Y 4d, Sb 5s and Sb 5p. A shell may have gaps between its marks, so its centre is a mean and needn't be a level. Weight in a distant band can pull a mark far out, and the centre too.", "The shares of the highest filled and the lowest empty state are means over any states that are degenerate with them. Those within 0.3 eV can differ, since a flatter band nearby can outweigh that state.", "The rest of the states lies in shells that aren't named, such as most elements' outer s, or in no orbital, as between the atoms. At the lowest empty state it is so large that the named shells are a poor description. Most metals' empty p shells aren't projected on, so their neighbours' counts and shares take in part of that weight.", "The d shell of Y is wide enough to take in part of the neighbours' states, so its weight in the filled states can be too high.", "These states are calculated without spin–orbit coupling, which would split Pt 5d and Sb 5p, and could mix or swap the make-up of the band edges.", "The remaining notes are on the crystal's structure and ground state.", "The ground state's two gaps alone don't show whether spin–orbit coupling has inverted the bands.", "With spin–orbit coupling a gap in r²SCAN is usually too narrow, unless the bands are inverted, so it needn't be nearer the real one than the gap without."], "caution": "The crystal's structure or ground state is in some doubt; see the notes after the results.", "values": {"filled_shells": {"Y 4d": {"electrons_per_atom": 2.1, "centre_eV": -3.04, "lower_mark_eV": null, "upper_mark_eV": -0.9}, "Pt 5d": {"electrons_per_atom": 9.0, "centre_eV": -3.83, "lower_mark_eV": -5.0, "upper_mark_eV": -2.3}, "Sb 5s": {"electrons_per_atom": 1.6, "centre_eV": -10.19, "lower_mark_eV": -10.8, "upper_mark_eV": -5.9}, "Sb 5p": {"electrons_per_atom": 3.6, "centre_eV": -3.48, "lower_mark_eV": -5.7, "upper_mark_eV": -1.2}}, "shares_within_0.3_eV_of_the_valence_band_top_percent": {"Y 4d": 63, "Sb 5p": 24, "Pt 5d": 6, "the rest": 7}, "shares_within_0.3_eV_of_the_conduction_band_bottom_percent": {"Y 4d": 45, "Pt 5d": 25, "Sb 5p": 21, "Sb 5s": 3, "the rest": 7}, "shares_of_the_highest_filled_state_percent": {"Y 4d": 72, "Sb 5p": 17, "Pt 5d": 2, "the rest": 8}, "shares_of_the_lowest_empty_state_percent": {"Sb 5s": 49, "the rest": 51}}, "structure": {"cell": {"a": 6.585}, "sites": [["Y", "4a", 0, 0, 0], ["Pt", "4c", 0.25, 0.25, 0.25], ["Sb", "4b", 0.5, 0.5, 0.5]], "relaxed_in": "r²SCAN", "starting_structure": "a measured one from the Crystallography Open Database"}, "ground_state": {"method": "r²SCAN", "program": "our DFT code", "energy_above_hull_meV_per_atom": 0, "magnetic_order": "none"}, "notes_on_the_results": {"notes": ["Part of Y 4d lies far down, among the s bands, which pull its lower mark down to −7.4 eV, so that isn't given as a value.", "The remaining notes are on the crystal's structure and ground state.", "Without spin–orbit coupling, a narrow gap in r²SCAN of a compound of Sb, Te, Hg or Tl can be too wide as well as too narrow."]}, "run_times": {"this_property": ["Our DFT code, r²SCAN single point with density of states (3 atoms, 8×8×8 k-mesh, 15×15×15 k-mesh for the density of states): 6 s on 4 vCPUs (AMD EPYC)."]}}